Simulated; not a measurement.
{"formula": "Ni2IrPt2", "space_group": "R-3m", "property": "magnetocrystalline anisotropy and orbital moments", "method": {"name": "r²SCAN with spin–orbit coupling, in the projected form, by second variation, summed by tetrahedra", "program": "dft", "known_error": "On 20 ferromagnetic metals in our tests, given their measured structures and orders, it had the measured easy direction for 16 and the anisotropy constant within a factor of two for 10, but another order can reverse its sign. r²SCAN has no unique form for spins that can tilt. On 60 random magnets with small cells, in the DFT code but with smearing, older PAW data and coarser k-meshes, the spin–orbit part in its multicollinear form, which we trust less, differed from the projected form's by a median of 21%, and had the other sign for 6. In the projected form, second variation came within 10% of self-consistent runs for 56 of the 58 of those that had both."}, "notes": ["The anisotropy field is 2K/M, the magnetic hardness is √(K/μ₀M²), and the bound on the energy product is for a coercivity as large as that field.", "With so heavy an element, second variation can be a third off a self-consistent result.", "The anisotropy is for 0 K, and includes the dipolar energy. We haven't tested the orbital moments against measurements.", "The remaining notes are on the crystal's structure and ground state.", "r²SCAN can give a metal moments that are too large, or that the real one lacks, and can choose the wrong order."], "structure": {"cell": {"a": 2.69, "c": 32.372}, "sites": [["Ni", "6c", 0, 0, 0.397], ["Ir", "3a", 0, 0, 0], ["Pt", "6c", 0, 0, 0.1291]], "relaxed_in": "r²SCAN", "starting_structure": "a calculated one from the Alexandria database"}, "values": {"anisotropy_constant_MJ_per_m3": 6.18, "anisotropy_energy_meV_per_magnetic_atom": 0.87, "easy_axis": "c", "direction_is_clear_of_the_k_point_error": true, "anisotropy_field_T": 29, "magnetic_hardness_parameter": 5.19, "bound_on_the_energy_product_kJ_per_m3": 57, "spin_magnetisation_T": 0.54, "orbital_moments_μB": {"spins along c": {"Ni": 0.067, "Ir": 0.053, "Pt": 0.057}, "spins along a": {"Ni": 0.009, "Ir": 0.147, "Pt": 0.078}}}, "ground_state": {"method": "r²SCAN", "program": "dft", "energy_above_hull_meV_per_atom": 104, "magnetic_order": "ferromagnetic"}, "notes_on_the_results": {"notes": ["Spin–orbit coupling is added to the collinear state by second variation. In r²SCAN the spin moments within atomic spheres are Ni 1.02, Ir 0.68, Pt 0.26 μB. The magnetic atoms are taken to be those of Ni and Ir.", "The easy axis is c. Spins at right angles to it, along a, cost 0.87 meV per magnetic atom more, so K = 6.18 MJ/m³, to within about 0.52 from the k-points and how they are summed.", "In meV per magnetic atom, the energy along a less that along c is made of +0.84 from spin–orbit coupling in second variation with smearing, +0.03 from removing the smearing and +0.00 from the dipolar fields between the atoms (without a sample's shape). Half the change in each element's spin–orbit energy is Ni +0.21, Ir +1.08, Pt −0.56. That splits what two elements cause together equally between them, and would add up to the first part if second order were exact.", "Orbital moments are means over a site's atoms, projected on orthogonalised (Löwdin) atomic orbitals, in second variation, and positive where parallel to the atom's spin.", "The dipolar part is summed over the spin density of the run without spin–orbit coupling. It leaves out each atom's field on itself, taking an atom to be all the points that lie nearest to it.", "In its projected form, r²SCAN sees the spin density only along the direction that is being tested, so a tilt of the spins away from that direction has no exchange field.", "The finest k-mesh has 18,225 points. The directions' energies are summed on it by tetrahedra, which have no smearing but converge more slowly with the k-mesh. The density, the spin and orbital moments and the elements' shares have a Gaussian smearing of 0.1 eV. The PAW data and the cutoff, of 627 eV, are the defaults of the DFT code."]}, "run_times": {"this_property": ["r²SCAN single point (5 atoms, 675 k-points, spin-polarised): 15 s on 4 vCPUs (Intel Xeon).", "NumPy and SciPy, dipolar sum over the spin density: 2 s on 4 vCPUs (Intel Xeon).", "r²SCAN single point with force-theorem magnetic anisotropy, continued from the converged state, 2 runs (5 atoms, 675 k-points, spin-polarised): 1.9 min (5,400-point k-mesh for the non-self-consistent bands) and 4.3 min (18,225-point k-mesh for the non-self-consistent bands) on 4 vCPUs (Intel Xeon).", "Together these used 26 vCPU-minutes."]}}